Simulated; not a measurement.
{"step": "PH2* → PH* + H*", "face": "Mo(110)", "about": "Part of a network of reactions for the thermal atomic layer deposition of Mo on itself. The slab was cut from the crystal at rev-vdW-DF2's lattice (a = 3.149 Å), and is 6.7 Å thick, with its lowest 50% of atoms held. In rev-vdW-DF2's tests of this slab with Cl, CO and an adatom, a finer k-mesh than the energies' moved an energy of adsorption by up to 0.03 eV (1.5%), a wider cell (where the site was the same) by 0.02 eV (0.8%), and more held layers by 0.02 eV (0.9%), where the percentages are of those energies' mean size. ", "method": "Plane-wave PAW DFT in our DFT code. rev-vdW-DF2 made the structures and vibrations, from starts that learned potentials proposed, and r²SCAN+rVV10, optB88-vdW and RPBE are single points on those structures. optB88-vdW is close kin to rev-vdW-DF2, so their agreement shows little, and RPBE has no dispersion, so it binds large fragments too weakly. A star marks what is adsorbed. Each fragment is alone in its cell on a clean face, where a film that grows is crowded and rough. Energies are electronic, with no zero-point energy unless they say so. The slab is Mo64, with its lowest 32 atoms held, in a cell of 1.12 nm² by 22.5 Å, with a dipole correction. Its k-mesh is 2×2 shifted for structures and 3×3 for energies, which are extrapolated from a Gaussian smearing of 0.2 eV. Each energy had a search for lower electronic states. rev-vdW-DF2's also tested for a magnet, and the other methods have spin only where it found one. Wavenumbers are with the slab held still, so by the reduced mass the stretch of a bond to one of its atoms is too low, by up to about half where that atom is much the lighter. Reactants and products are each at their lowest found, and apart, from runs that aren't among those timed here. Atoms count as bonded within 1.22 times the sum of their covalent radii plus 0.1 Å, and hollows of different stacking aren't told apart.", "search": "The learned potential PET-MAD began 18 scans and 40 guesses with the bonds half made, and refined the lowest, which it also tried at 24 other places. Another learned potential climbed from 32 copies of the lowest tops. DFT tried 2 of the lowest paths, and a lower one may exist. Moves between sites and conformers are taken to be faster than the step. One calculator jumped between all these structures, which is the likely cause of any warning on its trajectory's energy.", "known_errors": ["Against 15 barriers of small molecules on Ru, Rh, Ir and NiAl, derived from measurements (three are those of functionals that match molecular beams, one of them RPBE), the mean absolute error was 0.41 eV (46% of the mean size) in rev-vdW-DF2, 0.50 (55%) in r²SCAN+rVV10, 0.35 (39%) in optB88-vdW and 0.16 (18%) in RPBE. On average rev-vdW-DF2 put the 7 from the gas 0.56 eV (77%) too low, the 5 splittings on the surface 0.29 eV (31%) too low and the 3 recombinations 0.28 eV (22%) too high. In rev-vdW-DF2, 29 differences between them of over 0.2 eV (0.87 on average) were 58% off, and 86% had the right sign. So rev-vdW-DF2 missed our pass mark (0.2 eV and 25%, with differences under 50% off and 85% right in sign). RPBE met it. Trends between faces are barely tested. No measured case had a halogen, a precursor or a large ligand, or was on Mo or a silicide.", "A random 162 steps were searched again on PET-MAD alone, about three times as hard and from another seed. In rev-vdW-DF2 its top was over 0.1 eV lower (about 14% of a typical barrier) in 24, and that much higher in 11. Only 10 of the lower ones were converged saddles that lead to the products, and those were at most 0.5 eV lower.", "As a test of the program alone, VASP made r²SCAN+rVV10 single points on the same structures for 1099 steps of smaller fragments without spin. Its barriers differed from our DFT code's by a mean 0.004 eV (0.6% of their mean size), and by at most 0.03."], "outcome": "The top is a saddle that was converged on DFT's forces, with a negative curvature along its mode. DFT relaxations from its two sides gave the structures before and after it. Those could stop at 0.05 eV/Å, so either may be a shelf and no true minimum.", "top_above_the_reactants_eV": {"rev-vdW-DF2": 0.01, "r²SCAN+rVV10": 0.01, "optB88-vdW": 0.02, "RPBE": 0.01, "range": "0.01 eV, of values near zero (0.01 eV without RPBE)"}, "reaction_energy_eV": {"rev-vdW-DF2": -1.03, "r²SCAN+rVV10": -1.18, "optB88-vdW": -1.04, "RPBE": -1.04, "range": "0.15 eV, 14% of their mean size (0.15 eV without RPBE)", "signs": "agree"}, "rates": {"about": "By transition-state theory, at kT/h over the highest in free energy of the top and the two sides, with no tunnelling, diffusion or count of equivalent paths. Where two fragments meet, a constant is per site, and is to be multiplied by both coverages. The adsorbate's atoms vibrate harmonically on a rigid slab, with imaginary modes and those under 50 cm⁻¹ raised to that, which understates the entropy of what is loosely bound.", "°C": [200, 300, 400], "forward": {"rev-vdW-DF2_zero_point_change_to_the_top_eV": -0.04, "rev-vdW-DF2_prefactor_over_the_top_at_300_°C_per_s": "6.5e+12", "log10_rate_constant_per_s": {"rev-vdW-DF2": [13.0, 13.1, 13.0], "r²SCAN+rVV10": [13.0, 13.1, 13.1], "optB88-vdW": [13.0, 13.0, 13.0], "RPBE": [13.0, 13.0, 13.0], "range": [0.0, 0.1, 0.1], "range_without_RPBE": [0.0, 0.1, 0.1]}}, "backward": {"rev-vdW-DF2_zero_point_change_to_the_top_eV": -0.06, "rev-vdW-DF2_prefactor_over_the_top_at_300_°C_per_s": "6.8e+12", "log10_rate_constant_per_s": {"rev-vdW-DF2": [2.3, 4.2, 5.5], "r²SCAN+rVV10": [0.7, 2.9, 4.4], "optB88-vdW": [2.2, 4.1, 5.4], "RPBE": [2.2, 4.1, 5.4], "range": [1.6, 1.3, 1.1], "range_without_RPBE": [1.6, 1.3, 1.1]}}}, "in_rev-vdW-DF2": {"apart": {"PH2*": "P to 3 Mo; H to 1 Mo (×2)", "H*": "H to 3 Mo", "PH*": "P to 4 Mo"}, "along_the_path": {"before": {"eV_against_the_top_on_the_structures_mesh": -0.01, "parting_P1–H3_Å": 1.58, "bonded": "P to 3 Mo; H to 1 Mo (×2)"}, "top": {"eV_against_the_top_on_the_structures_mesh": 0.0, "parting_P1–H3_Å": 1.69, "bonded": "P to 3 Mo; H to 1 Mo (×2)"}, "after": {"eV_against_the_top_on_the_structures_mesh": -0.87, "parting_P1–H3_Å": 3.29, "bonded": "P to 3 Mo; H to 1 Mo; H to 3 Mo"}}, "at_the_top": {"bonds_to_the_slab_Å": {"P1–Mo(s)": [2.45, 2.55, 2.56], "H2–Mo(s)": [1.94], "H3–Mo(s)": [1.85]}, "own_bonds_Å": {"P1–H2": 1.59, "P1–H3": 1.69}, "bader_charge_e": -0.66, "bader_charges_e": {"P1": -0.12, "H2": -0.29, "H3": -0.26}, "work_function_eV": {"clean": 4.84, "with_it": 4.87}, "d_band_centre_of_the_bonded_atoms_when_clean_eV": -0.21, "largest_move_of_a_slab_atom_Å": 0.11, "wavenumbers_cm-1": "326i 189 227 287 580 796 865 1370 1401", "structure_Å": "P1 0.00 0.00 1.89; H2 -1.40 0.74 1.95; H3 -0.94 -1.40 1.82; Mo(s) 1.34 0.89 0.04; Mo(s) -0.47 -1.71 0.05; Mo(s) -1.48 0.96 0.03"}}, "run_times": ["a search for a fragment's poses with the learned potential PET-MAD (67 atoms): 120 s on 16 vCPUs (AMD EPYC).", "a search for a step's saddles with the learned potential PET-MAD (67 atoms): 404 s on 16 vCPUs (AMD EPYC).", "rev-vdW-DF2 search for a saddle and its ends in our DFT code, with the learned potential PET-MAD choosing the steps (67 atoms): 516 s on 16 vCPUs (AMD EPYC).", "rev-vdW-DF2 relaxation of a slab in our DFT code (64 atoms): 29 s on 16 vCPUs (AMD EPYC).", "rev-vdW-DF2 single point on a slab in our DFT code, with a search for lower electronic states, 3 runs (64 to 67 atoms): 19 to 301 s each on 16 vCPUs (AMD EPYC).", "r²SCAN+rVV10 single point on a slab in our DFT code, with a search for lower electronic states, 2 runs (64 to 67 atoms): 123 to 167 s each on 16 vCPUs (AMD EPYC).", "optB88-vdW single point on a slab in our DFT code, with a search for lower electronic states, 2 runs (64 to 67 atoms): 37 to 60 s each on 16 vCPUs (AMD EPYC).", "RPBE single point on a slab in our DFT code, with a search for lower electronic states, 2 runs (64 to 67 atoms): 32 to 49 s each on 16 vCPUs (AMD EPYC).", "searches for saddles and their ends with a learned potential, and not DFT (67 atoms): 12 s on one shared H100.", "rev-vdW-DF2 force constants of an adsorbate by finite differences in our DFT code (67 atoms): 217 s on 16 vCPUs (AMD EPYC)."]}